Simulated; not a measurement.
{"formula": "Zr2Co5GaB2", "space_group": "P4/mbm", "property": "magnetic ground state among collinear orders", "method": {"name": "r²SCAN", "program": "dft", "known_error": "On metals of V to Ni other than oxides and halides in our tests, it told rightly whether a magnet has a net moment or is an antiferromagnet in 82 of 96, made strong magnets' net moments 14% too large on average, and gave moments to 13 of 22 that have no magnetic order. Its competing phases and elements may have used any of our builds. Put on one zero, their energies agreed within 0.13 meV per atom in nine of ten, but about one magnetic run in fifty ended in another state."}, "notes": ["The moments are spins alone, and a site's is that within a sphere whose radius is about 0.4 of its atom's shortest bond.", "A label such as Co1 counts that element's sites, in the structure's order.", "r²SCAN puts the magnetic metals Cr, Fe and Co too low in energy beside many of their compounds, so one that has been made can seem unstable, most of all where that element is among its competing phases.", "Plain r²SCAN's moments in the antiferromagnetic metals that we tested were about right where the measured ones are large, but 1 to 2 μB too high where those are about 2 μB or less. Plain r²SCAN also gives moments, small or large, to many metals that have no magnetic order."], "caution": "Some of these results are doubtful; see the notes after them.", "structure": {"cell": {"a": 8.717, "c": 3.024}, "sites": [["Zr", "4g", 0.1769, 0.6769, 0], ["Co", "2c", 0, 0.5, 0.5], ["Co", "8j", 0.0684, 0.2234, 0.5], ["Ga", "2a", 0, 0, 0], ["B", "4g", 0.3812, 0.8812, 0]], "relaxed_in": "r²SCAN", "starting_structure": "a calculated one from the Alexandria database"}, "values": {"magnetic_order": "antiferromagnetic", "kind_of_order_is_decided_in_this_method": true, "net_moment_μB_per_formula_unit": 0.0, "site_moments_μB": {"Co1": [0.47, -0.47], "Co2": [0.71, -0.71]}, "list_of_orders": [{"order": "the ground state's order (spins opposed in none of the Co1–Co2 pairs at 2.48 Å, none of the Co2–Co2 pairs at 2.56 Å, none at 2.89 Å, all of the Co1–Co1 pairs at 3.02 Å and none of the Co2–Co2 pairs at 4.24 Å)", "energy_meV_per_magnetic_atom": -3.8}, {"order": "parallel spins (0.6 μB on only 4/5 of the Co)", "energy_meV_per_magnetic_atom": 0}, {"order": "spins opposed in half of the Co1–Co2 pairs at 2.48 Å, none of the Co2–Co2 pairs at 2.56 Å, half at 2.89 Å, none of the Co1–Co1 pairs at 3.02 Å and none of the Co2–Co2 pairs at 4.24 Å", "energy_meV_per_magnetic_atom": 6.9}]}, "ground_state": {"method": "r²SCAN", "program": "dft", "energy_above_hull_meV_per_atom": 33}, "notes_on_the_results": {"notes": ["By their coarse meshes of k-points, the list's energies can be several meV off.", "Spins are parallel out to 2.88 Å, and opposed in all of the Co1–Co1 pairs at 3.02 Å and in all of the Co2–Co2 pairs at 3.02 Å. The spins form alternating (001) layers, 3.0 Å apart.", "This is the lowest state found from 15 collinear starts. The list's distances and energies, per Co, are from rougher runs with fewer k-points, on the structure relaxed from parallel spins. With the two compared states relaxed and with the full k-points, this state lies 4.5 meV per Co below parallel spins. The list leaves out further states, from +8.1 up."]}}